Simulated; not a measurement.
{"formula": "C12H10Br4Hg2N4", "space_group": "P-1", "property": "Seebeck coefficient against doping and temperature", "of": {"carriers": "electrons"}, "method": {"name": "Boltzmann equation at a constant relaxation time, on HSE06's bands with spin–orbit coupling", "program": "The DFT code and BoltzTraP2 26.3.1", "known_error": "In our only tests with gaps over 1 eV in r²SCAN, on three oxides and TiCoSb, whose gaps reach 2.2 eV, it fell short of all 14 measured coefficients, typically by a third. Our tests had bands that were fitted to HSE06's levels at fewer k-points. Our checks add no k-points between the lines that a note describes, so a value can occasionally be off by several times what they show, above all where many bands cross near an edge, as in a supercell."}, "notes": ["Each mass is that of one parabolic band with as many electrons and the same conductivity or Seebeck coefficient.", "The values without an axis are for grains of all orientations side by side. In so low a symmetry the axes are the conductivity's principal ones, which are found anew at each doping and temperature.", "While one sign of carrier conducts, the coefficient depends on how the relaxation time changes with energy, and not on its length. The second set of values has scattering in proportion to the density of states, which in doped crystals missed measurements by more, nearly always falling short, and sometimes had the wrong sign.", "The highest power factor is sought among the dopings of 10¹⁷ to 10²¹ per cm³ that give the coefficient the carriers' own sign, and leave the Fermi level within 0.5 eV of the gap.", "Doping only moves the Fermi level in the static crystal's bands, which is crude at 10²¹ per cm³. Phonon drag and polarons are left out, and whether the crystal can be so doped or so heated isn't calculated.", "The remaining notes are on the crystal's structure and ground state.", "The gap in r²SCAN+rVV10 is typically 20 to 30% too narrow, by our tests."], "structure": {"cell": {"a": 4.033, "b": 9.188, "c": 11.744, "alpha": 87.91, "beta": 88.44, "gamma": 87.64}, "sites": [["Hg", "2i", 0.1071, 0.1309, 0.217], ["C", "2i", -0.0017, 0.8317, 0.3554], ["C", "2i", 0.026, 0.6842, 0.3873], ["C", "2i", 0.1976, 0.589, 0.3161], ["C", "2i", 0.3023, 0.7929, 0.1884], ["C", "2i", 0.3391, 0.6445, 0.2153], ["C", "2i", 0.453, 0.8484, 0.0828], ["N", "2i", 0.1302, 0.8843, 0.2581], ["N", "2i", 0.423, 0.9838, 0.0518], ["H", "2i", 0.0894, 0.3515, 0.5327], ["H", "2i", 0.1357, 0.0908, 0.5911], ["H", "2i", 0.2238, 0.4732, 0.337], ["H", "2i", 0.4055, 0.2294, 0.9691], ["H", "2i", 0.4757, 0.5738, 0.1571], ["Br", "2i", 0.0672, 0.6488, 0.904], ["Br", "2i", 0.4505, 0.8206, 0.6199]], "relaxed_in": "r²SCAN+rVV10", "starting_structure": "a measured one from the Crystallography Open Database"}, "values": {"net_doping_per_cm3": [1e+18, 1e+19, 1e+20, 1e+21], "seebeck_coefficient_microvolt_per_K": {"300 K": [-675, -477, -281, -95], "600 K": [-721, -522, -323, -116], "900 K": [-730, -532, -332, -120]}, "seebeck_coefficient_with_scattering_by_density_of_states_microvolt_per_K": {"300 K": [-624, -426, -234, -83], "600 K": [-710, -511, -314, -126], "900 K": [-735, -536, -338, -135]}, "seebeck_coefficient_by_axis_microvolt_per_K": {"best conducting": {"300 K": [-668, -469, -273, -85], "600 K": [-712, -514, -315, -108], "900 K": [-724, -525, -325, -113]}, "second": {"300 K": [-690, -492, -298, -112], "600 K": [-735, -536, -337, -129], "900 K": [-741, -542, -342, -130]}, "third": {"300 K": [-669, -470, -274, -90], "600 K": [-715, -516, -317, -110], "900 K": [-725, -527, -327, -114]}}, "conductivity_over_relaxation_time_1e18_per_ohm_m_s": {"300 K": [0.0065, 0.065, 0.63, 5.2], "600 K": [0.0047, 0.047, 0.46, 3.8], "900 K": [0.0036, 0.036, 0.35, 3.0]}, "conductivity_over_relaxation_time_by_axis_1e18_per_ohm_m_s": {"best conducting": {"300 K": [0.011, 0.11, 1.1, 8.4], "600 K": [0.0076, 0.075, 0.74, 5.9], "900 K": [0.0056, 0.056, 0.55, 4.5]}, "second": {"300 K": [0.0062, 0.062, 0.61, 5.6], "600 K": [0.0051, 0.05, 0.5, 4.5], "900 K": [0.0041, 0.041, 0.41, 3.6]}, "third": {"300 K": [0.002, 0.02, 0.19, 1.5], "600 K": [0.0014, 0.014, 0.13, 1.1], "900 K": [0.001, 0.01, 0.1, 0.82]}}, "fermi_level_above_the_conduction_band_bottom_eV": {"300 K": [-0.14, -0.08, -0.02, 0.06], "600 K": [-0.34, -0.22, -0.1, 0.04], "900 K": [-0.55, -0.37, -0.19, 0.01]}, "conductivity_mass_in_electron_masses": {"300 K": [4.3, 4.3, 4.5, 5.4], "600 K": [6.0, 6.1, 6.2, 7.3], "900 K": [7.9, 7.9, 8.0, 9.5]}, "seebeck_mass_in_electron_masses": {"300 K": [4.1, 4.1, 4.1, 3.4], "600 K": [2.9, 2.9, 2.8, 2.2], "900 K": [2.1, 2.1, 2.0, 1.5]}, "highest_power_factor_over_relaxation_time_1e10_W_per_m_K2_s": {"300 K": 6.7, "600 K": 7.0, "900 K": 5.8}, "doping_at_that_power_factor_per_cm3": {"300 K": 4e+20, "600 K": 4e+20, "900 K": 4e+20}, "seebeck_coefficient_at_that_power_factor_microvolt_per_K": {"300 K": -175, "600 K": -195, "900 K": -202}, "gap_of_these_bands_eV": 2.7}, "ground_state": {"method": "r²SCAN+rVV10", "program": "dft", "energy_above_hull_meV_per_atom": 279, "magnetic_order": "none"}, "notes_on_the_results": {"notes": ["HSE06's levels were calculated at every k-point. A rough fit to them, from r²SCAN's bands, served only to choose the first of those k-points.", "The bands have a gap of 2.70 eV, against a gap of 1.90 eV in r²SCAN with spin–orbit coupling.", "Within 0.3 eV of their bottom, the conduction bands have minima at Γ (one valley).", "The sums count the calculated bands' states within 1.2 eV of the band edges, with BoltzTraP2's limit on the Fermi function's argument (fd._FD_XMAX) set to 60. For the second set, our script finds the mean squared velocity at each energy in bins of 0.005 meV, on up to eight randomly shifted k-meshes.", "BoltzTraP2 interpolated the bands from 484 k-points that symmetry leaves distinct, and misses further points near the edges by about 1 meV. The crystal's lattice planes lie up to 11.7 Å apart, so each k-point near a band edge was put on a line of 12 across the zone, at right angles to those planes. As a check, the sums were repeated with lines of half as many, and with a Fourier series that is smoother from one line to the next, each time with other random shifts. That changes the given tables of Seebeck coefficients and conductivities by 1% or less, with a coefficient's size taken as at least 86 μV/K and at most 500."]}, "run_times": {"this_property": ["r²SCAN single point (32 atoms, 20 k-points): 14 s on 4 vCPUs (AMD EPYC).", "r²SCAN single point (32 atoms, 96 k-points): 20 s on 16 vCPUs (AMD EPYC).", "r²SCAN single point with band energies, 3 runs (32 atoms, 20 k-points): from 8 s (bands at 37 k-points) to 15 s (bands at 107 k-points) on 16 vCPUs (AMD EPYC), summing to 31 s.", "r²SCAN+SOC single point with band energies, 4 runs (32 atoms, 20 k-points): from 10 s (bands at 6 k-points) to 62 s (bands at 75 k-points) on 16 vCPUs (AMD EPYC), summing to 2.2 min.", "Gaussian-process model of a hybrid's correction to the bands, 4 runs: 2 s each on 4 vCPUs (AMD EPYC), summing to 8 s.", "HSE06+SOC single point with band energies, 3 runs (32 atoms, 8 k-points, light settings): from 1.7 min (bands at 12 k-points) to 2.6 min (bands at 18 k-points) on 16 vCPUs (AMD EPYC), summing to 6.1 min.", "HSE06+SOC single point with band energies, 5 runs (32 atoms, 8 k-points, light settings): from 25 min (bands at 90 k-points) to 55 min (bands at 112 k-points) on 16 vCPUs (Intel Xeon), summing to 3.3 h.", "BoltzTraP2, band interpolation and Boltzmann transport, 3 runs (32 atoms, 14 bands): from 11 s (244 irreducible k-points) to 18 s (484 irreducible k-points) on 4 vCPUs (AMD EPYC), summing to 42 s.", "BoltzTraP2, band interpolation and search for valleys (32 atoms, 14 bands, 135 irreducible k-points): 3 s on 4 vCPUs (AMD EPYC).", "Together these used 55 vCPU-hours."]}}